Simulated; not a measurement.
{"formula": "Ca4SbAsO", "space_group": "I4mm", "property": "surface energy and band edges", "of": {"face": "(1 0 3)", "terminations": ["Ca, with Ca at 0.13 Å and Sb at 1.42 Å beneath it as cut", "Ca, with As at 1.36 Å beneath it as cut"]}, "method": {"name": "r²SCAN on a slab", "program": "dft"}, "notes": ["The cut parts a slightly buckled plane of atoms, and a face that ends in the whole plane can have very different values.", "The slab's two sides differ, so its energy and stress are their means, and any pair of numbers is in the order of the terminations.", "The slab is bare and stoichiometric. A learned potential (PET-OMat) chose its cut.", "The values leave out spin–orbit coupling.", "The remaining notes are on the crystal's structure and ground state.", "The gap in r²SCAN is typically 20 to 30% too narrow, by our tests.", "With spin–orbit coupling a gap in r²SCAN is usually too narrow, so it needn't be nearer the real one than the gap without."], "caution": "Some of these results are doubtful; see the notes after them.", "values": {"mean_surface_energy_J_per_m2": null, "ionisation_energy_eV": null, "electron_affinity_eV": null}, "structure": {"cell": {"a": 4.594, "c": 16.121}, "sites": [["Ca", "2a", 0, 0, 0], ["Ca", "2a", 0, 0, 0.3458], ["Ca", "4b", 0, 0.5, 0.1581], ["Sb", "2a", 0, 0, 0.8026], ["As", "2a", 0, 0, 0.5286], ["O", "2a", 0, 0, 0.1462]], "relaxed_in": "r²SCAN", "starting_structure": "a calculated one, made by putting other elements into a structure from the Materials Project or the Crystallography Open Database and relaxing it with the learned potential PET-OMat", "slab": {"atoms": 42, "thickness_A": 21.0, "surface_cell": {"a": 4.59, "b": 10.85, "gamma": 102.2}}}, "ground_state": {"method": "r²SCAN", "program": "dft", "energy_above_hull_meV_per_atom": 1, "magnetic_order": "none"}, "notes_on_the_results": {"notes": ["As cut, the slab has an electric field inside, from a polar cut or from charge that passes between its sides, and it wasn't relaxed. Another termination of this face needn't have one. Such a field tilts a slab's levels, and makes its energy depend on its thickness. So its figures are unreliable, and none is given as a value.", "The cut breaks 12.3 Ca–Sb (3.18 to 3.32 Å), 6.2 Ca–As (3.10 to 3.28 Å) and 4.1 Ca–O (2.30 to 3.22 Å) bonds per nm², for the two new faces together."], "on_the_method": {"known_error": "None applies, since it gives no value."}}, "run_times": {"this_property": ["The learned potential PET-OMat, first guess at the structure, which DFT may not use (7 atoms): 12 s on 4 vCPUs (AMD EPYC).", "The learned potential PET-OMat, screening and relaxations of candidate slabs, 4 runs (at most 128 atoms): from 38 s (1 face) to 3.5 min (13 faces) on 16 vCPUs, summing to 5.5 min.", "r²SCAN single point, 11 runs: from 13 s (7 atoms, 75 k-points) to 3.7 min (7 atoms, 1,260 k-points) on 4 vCPUs (Intel Xeon), summing to 14 min.", "r²SCAN single point, 16 runs: from 18 s (21 atoms, 144 k-points, cell with vacuum) to 16 min (84 atoms, 48 k-points, cell with vacuum) on 16 vCPUs, summing to 53 min.", "r²SCAN relaxation in a fixed cell, 4 runs (cell with vacuum): from 22 s (28 atoms, 6 k-points, 5 steps) to 3.4 min (84 atoms, 4 k-points, 7 steps) on 16 vCPUs, summing to 5.6 min.", "r²SCAN single point with band energies, 2 runs (cell with vacuum): 2.6 min (42 atoms, 12 k-points, bands at 20 k-points) and 6.5 min (84 atoms, 10 k-points, bands at 18 k-points) on 16 vCPUs (Intel Xeon).", "r²SCAN single point with band energies (7 atoms, 75 k-points, bands at 1 k-point): 9 s on 4 vCPUs (Intel Xeon).", "HSE06 single point with band energies (7 atoms, 75 k-points, bands at 2 k-points): 12 s on 16 vCPUs (AMD EPYC).", "HSE06 single point, 2 runs (cell with vacuum): 73 s (56 atoms, 3 k-points) and 76 s (28 atoms, 4 k-points) on 16 vCPUs.", "Together these used 21 vCPU-hours.", "These runs were for 6 cuts of its faces together."]}}